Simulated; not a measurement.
{"formula": "CrC6O6", "space_group": "Pnma", "property": "relaxed structure and ground state", "method": {"name": "revPBE", "program": "dft", "in_general": "The crystal is relaxed with density functional theory in a plane-wave PAW code, using revPBE, a GGA functional, with spin. DFT starts from a learned potential's guess (PET-MAD or PET-OMat) where that lies near the starting structure, and from the starting structure too where the guess goes far. A few collinear magnetic orders are tried wherever a moment survives, and the relaxation keeps the starting symmetry unless such an order lowers it. All this is at 0 K, for perfectly ordered crystals, without zero-point energy, spin–orbit coupling, a Hubbard U or long-range dispersion forces."}, "caution": "Some of these results are doubtful; see the notes after them.", "structure": {"cell": {"a": 14.012, "b": 12.984, "c": 7.499}, "sites": [["Cr", "4c", 0.1339, 0.25, 0.0427], ["C", "4c", 0.057, 0.25, 0.8322], ["C", "4c", 0.2113, 0.25, 0.2524], ["C", "8d", 0.0542, 0.1462, 0.1449], ["C", "8d", 0.2131, 0.1455, 0.9405], ["O", "4c", 0.258, 0.25, 0.3793], ["O", "4c", 0.5107, 0.25, 0.7953], ["O", "8d", -0.0057, 0.5838, 0.7934], ["O", "8d", 0.2394, 0.5822, 0.3787]], "relaxed_in": "revPBE", "starting_structure": "a calculated one from the Materials Project", "before_relaxation": {"space_group": "Pnma", "cell": {"a": 11.506, "b": 10.864, "c": 6.204}, "sites": [["Cr", "4c", 0.1278, 0.25, 0.0609], ["C", "4c", 0.0393, 0.25, 0.804], ["C", "4c", 0.2177, 0.25, 0.3158], ["C", "8d", 0.0295, 0.1273, 0.1773], ["C", "8d", 0.224, 0.1256, 0.9426], ["O", "4c", 0.2726, 0.25, 0.4712], ["O", "4c", 0.4864, 0.25, 0.8535], ["O", "8d", 0.0311, 0.5528, 0.7538], ["O", "8d", 0.2192, 0.5491, 0.3697]]}}, "values": {"volume_Å3_per_atom": 26.24, "density_g_per_cm3": 1.07, "formation_energy_eV_per_atom": -0.783, "band_gap_eV": 3.83, "least_direct_gap_eV": 3.83, "magnetic_order": "none"}, "notes_on_the_results": {"notes": ["Relaxed CrC₆O₆: space group Pnma, 52 atoms in the primitive cell, 26.24 Å³ per atom, 1.07 g/cm³", "Neighbours: Cr has 6 C at 1.91 Å [CrC₆ octahedron]. C1, C2, C3 and C4 have 1 O at 1.15 to 1.16 Å and 1 Cr at 1.91 Å (O–C–Cr 180°). O1, O2, O3 and O4 have 1 C at 1.15 to 1.16 Å.", "The strongest bonds, judged by their lengths, form separate CrC₆O₆ groups, and the shortest contact between those is O–O at 3.79 Å.", "DFT ends in this structure both from the starting structure and from a learned potential's guess.", "Formation energy: −0.783 eV per atom, from antiferromagnetic bcc Cr (space group Im-3m), graphite (space group P6_3/mmc) and O₂ molecules.", "Magnetism: no moments. No lower state came from starting with parallel or opposed spins.", "Band gap (revPBE): 3.83 eV, direct, at Γ."], "on_the_method": {"caveats": ["Its layers, chains or molecules are all but unbound in this functional, so its volume probably depends on where the relaxation stopped."]}}, "run_times": {"this_calculation": ["The learned potential PET-OMat, first guess at the structure, which DFT may not use (52 atoms): 15 s on 4 vCPUs (AMD EPYC).", "revPBE single point, 8 runs (spin-polarised): from 10 s (52 atoms, 16 k-points) to 24 s (104 atoms, 16 k-points, light settings) on 16 vCPUs, summing to 2.1 min.", "revPBE single point (52 atoms, 4 k-points, light settings): 12 s on 4 vCPUs (Intel Xeon).", "revPBE relaxation, 6 runs (52 atoms): from 6 s (4 k-points, 2 steps) to 72 s (12 k-points, 21 steps) on 16 vCPUs (AMD EPYC), summing to 2.9 min.", "revPBE single point with band energies, 2 runs (52 atoms, 12 k-points): 9 s (bands at 5 k-points) and 34 s (bands at 52 k-points) on 16 vCPUs (AMD EPYC).", "Together these used 92 vCPU-minutes."]}}